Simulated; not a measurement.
{"formula": "BiSbO4", "space_group": "C2/c", "property": "relaxed structure and ground state", "method": {"name": "rev-vdW-DF2", "program": "VASP 6.6.1", "in_general": "The crystal is relaxed with density functional theory in VASP, a plane-wave PAW code, using rev-vdW-DF2, a nonlocal van der Waals functional, with spin. DFT starts from a learned potential's guess (PET-MAD or PET-OMat) where that lies near the starting structure, and from the starting structure too where the guess goes far. A few collinear magnetic orders are tried wherever a moment survives, and the relaxation keeps the starting symmetry unless such an order lowers it. All this is at 0 K, for perfectly ordered crystals, without zero-point energy, spin–orbit coupling or a Hubbard U. VASP gives the energies, forces and stresses, and our own optimiser moves the atoms and the cell, with the stress corrected for the finite cutoff.", "caveats": ["Spin–orbit coupling, which is left out, may narrow this gap. In our tests on 266 insulators with bismuth, pooled over methods from PBE and r²SCAN to hybrids and G₀W₀, it took 0.45 eV off the gap in the median, and up to 1.7."]}, "values": {"volume_Å3_per_atom": 13.26, "density_g_per_cm3": 8.24, "formation_energy_eV_per_atom": -1.467, "band_gap_eV": 2.64, "least_direct_gap_eV": 2.68, "magnetic_order": "none"}, "structure": {"cell": {"a": 12.074, "b": 4.97, "c": 5.519, "beta": 106.08}, "sites": [["Bi", "4e", 0, 0.2442, 0.25], ["Sb", "4c", 0.25, 0.25, 0], ["O", "8f", 0.0955, 0.0938, 0.963], ["O", "8f", 0.1845, 0.4504, 0.6707]], "relaxed_in": "rev-vdW-DF2", "starting_structure": "a measured one from the Crystallography Open Database", "before_relaxation": {"space_group": "C2/c", "cell": {"a": 12.029, "b": 4.878, "c": 5.452, "beta": 105.29}, "sites": [["Bi", "4e", 0, 0.2375, 0.25], ["Sb", "4c", 0.25, 0.25, 0], ["O", "8f", 0.095, 0.091, 0.966], ["O", "8f", 0.188, 0.458, 0.678]]}}, "measured": ["Measured at 293 K: a = 12.029 Å, b = 4.878 Å, c = 5.452 Å and β = 105.29° (Acta Chemica Scandinavica, 1995; COD 1558107). The relaxed volume is 3.1% larger. In the measured cell, the relaxed fractional coordinates put every atom within 0.07 Å of its measured place."], "notes_on_the_results": {"notes": ["Relaxed BiSbO₄: space group C2/c, 12 atoms in the primitive cell, 13.26 Å³ per atom, 8.24 g/cm³", "Neighbours: Bi has 8 O (4 at 2.19 to 2.33 and 4 at 2.83 to 2.92 Å). Sb has 6 O (2 at 1.98, 2 at 2.03 and 2 at 2.04 Å) [SbO₆ octahedron, angles 82 to 98°]. O1 has 1 Sb at 1.98 Å and 2 Bi at 2.19 and 2.33 Å. O2 has 2 Sb at 2.03 and 2.04 Å (132° apart) and 2 Bi at 2.83 and 2.92 Å. The shortest Bi–Sb distance is 3.65 Å, Bi–Bi 3.68 Å and Sb–Sb 3.71 Å.", "Formation energy: −1.467 eV per atom, from rhombohedral Bi (space group R-3m), rhombohedral Sb (space group R-3m) and O₂ molecules.", "Magnetism: no moments survive from a start with parallel spins.", "Band gap (rev-vdW-DF2): 2.64 eV, indirect, from Γ to the zone-boundary point k = (1, 0, 0). The least direct gap is 2.68 eV, at a point near k = (0.54, 0, 0.05). Spin–orbit coupling, which is left out, may narrow this gap. In our tests on 266 insulators with bismuth, pooled over methods from PBE and r²SCAN to hybrids and G₀W₀, it took 0.45 eV off the gap in the median, and up to 1.7. Here k is in the reciprocal axes of the conventional cell."]}, "run_times": {"this_calculation": ["VASP, rev-vdW-DF2 single point, 2 runs (12 atoms): 82 s (36 k-points, spin-polarised, light settings) and 91 s (128 k-points) on 16 vCPUs (AMD EPYC).", "The learned potential PET-OMat, finite-difference Hessian to precondition DFT's relaxation (12 atoms): 11 s on 4 vCPUs (AMD EPYC).", "VASP, rev-vdW-DF2 relaxation (12 atoms, 36 k-points, 4 steps): 2.5 min on 16 vCPUs (AMD EPYC).", "VASP, rev-vdW-DF2 single point with band energies (12 atoms, 60 k-points, bands at 157 k-points): 3.4 min on 16 vCPUs (AMD EPYC).", "Together these used 2.4 vCPU-hours."]}}